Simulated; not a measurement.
{"formula": "Ca2Sn", "space_group": "P6_3/mmc", "property": "relaxed structure and formation energy", "method": {"name": "r²SCAN", "program": "dft", "known_error": "On alloys and other crystals with few anions or none in our tests, it missed measured formation enthalpies by 0.05 eV per atom and volumes by 1.5% on average. Its competing phases and elements may have used any of our builds. Put on one zero, their energies agreed within 0.13 meV per atom in nine of ten, but about one magnetic run in fifty ended in another state."}, "notes": ["A learned potential took the relaxation's first steps, and DFT finished it. No distortion of lower symmetry was looked for, except any that an order of spins or orbitals brings, so the crystal may be unstable against one.", "The values with spin–orbit coupling rest on a further run, with no atom moved. All the others leave it out.", "The hull is built from a list of measured and predicted phases of these elements, in the same method. Most of those were relaxed by a learned potential and then loosely by DFT, which in a few left the potential's cell as it was.", "The states at the Fermi level are averaged over about 0.1 eV.", "A label such as Ca1 counts that element's sites, in the structure's order.", "The formation energy is relative to fcc Ca and grey Sn.", "r²SCAN puts grey tin, the reference for Sn, about 0.1 eV per atom too far below white tin, the metal (against the real difference in Mehl et al., arXiv:2010.07168). So a metal's formation energy can be about 0.1 eV too high for each Sn atom, as our fit to measured intermetallics also finds, with a wide scatter. That changes its energy above the hull only where elemental Sn is a competing phase."], "structure": {"cell": {"a": 5.378, "c": 7.194}, "sites": [["Ca", "2a", 0, 0, 0], ["Ca", "2c", "1/3", "2/3", 0.25], ["Sn", "2d", "1/3", "2/3", 0.75]], "relaxed_in": "r²SCAN", "before_relaxation": {"source": "a calculated one from the Alexandria database", "space_group": "P6_3/mmc", "cell": {"a": 5.407, "c": 7.17}, "sites": [["Ca", "2a", 0, 0, 0], ["Ca", "2c", "1/3", "2/3", 0.25], ["Sn", "2d", "1/3", "2/3", 0.75]]}}, "values": {"formation_energy_eV_per_atom": -0.748, "energy_above_hull_meV_per_atom": 18, "cohesive_energy_eV_per_atom": 3.22, "band_gap_eV": 0.0, "states_at_fermi_level_per_eV_per_atom": 0.09, "unenhanced_sommerfeld_coefficient_mJ_per_K2_per_mol_of_atoms": 0.21, "density_g_per_cm3": 3.67, "volume_Å3_per_atom": 30.03, "magnetic_order": "none", "formation_energy_with_spin_orbit_eV_per_atom": -0.749, "band_gap_with_spin_orbit_eV": 0.0, "states_at_fermi_level_with_spin_orbit_per_eV_per_atom": 0.09, "dimensions_of_bonding": 3, "is_polar": false, "nearest_neighbours_Å": {"Ca–Sn": 3.1}, "neighbours": {"Ca1": "6 Sn at 3.59 Å and 8 Ca (6 at 3.59 and 2 at 3.60 Å)", "Ca2": "5 Sn (3 at 3.10 and 2 at 3.60 Å) and 6 Ca at 3.59 Å", "Sn": "11 Ca (3 at 3.10, 6 at 3.59 and 2 at 3.60 Å)"}, "lowest_mixture_of_other_formulas": [{"formula": "Ca9Sn5", "space_group": "R-3", "share_of_atoms": 0.667, "formation_energy_eV_per_atom": -0.75, "structure_is_by_analogy": true}, {"formula": "Ca5Sn2", "space_group": "Cccm", "share_of_atoms": 0.333, "formation_energy_eV_per_atom": -0.606, "structure_is_from": "Alexandria"}], "energy_above_that_mixture_meV_per_atom": -46}, "measured": ["Measured on Ca2Sn (Pnma): band gap 0.9 eV (298 K).", "Measured on Ca2Sn (PbCl2 type, Pnma): band gap 0.9 eV.", "Measured on Ca2Sn (Pnma): density 3.47 g/cm³ (single crystal, 273 K)."], "notes_on_the_results": {"notes": ["The crystal lies 18 meV per atom above another structure of this formula, one from the Materials Project in space group Pnma. That structure has a formation energy of −0.766 eV per atom and 31.9 Å³ per atom, and is listed with 12 atoms in its primitive cell. On its own mesh of k-points, that structure's gap is 0.3 eV in r²SCAN (a full calculation, which looks between those k-points, may find it up to 1 eV narrower, or closed). The Materials Project or the COD lists a sample in that space group.", "The relaxed crystal is itself among the listed phases, one built by analogy.", "No moments survive from a start with parallel spins.", "It has no gap, as the valence and conduction bands overlap, by at least 0.61 eV.", "With spin–orbit coupling it has no gap, as the valence and conduction bands overlap by at least 0.58 eV. Without it there is none, as they overlap by at least 0.61 eV. The two overlaps come from different k-points, so a change in them needn't all be the coupling's."]}, "run_times": {"relaxation_and_ground_state": ["The learned potential PET-MAD, first guess at the structure, which DFT may not use (6 atoms): 15 s on 4 vCPUs (AMD EPYC).", "r²SCAN single point, 4 runs (6 atoms): from 4 s (245 k-points, light settings) to 10 s (245 k-points, spin-polarised, light settings) on 4 vCPUs, summing to 28 s.", "r²SCAN relaxation (6 atoms, 294 k-points, 4 steps): 9 s on 4 vCPUs (Intel Xeon).", "r²SCAN single point with band energies, 3 runs (6 atoms, 384 k-points): from 9 s (bands at 109 k-points) to 11 s (bands at 24 k-points) on 4 vCPUs, summing to 31 s.", "r²SCAN single point with band energies (6 atoms, 384 k-points, bands at 341 k-points): 8 s on 16 vCPUs (Intel Xeon).", "r²SCAN single point with density of states (6 atoms, 144 k-points, 1,152-point k-mesh for the density of states): 14 s on 4 vCPUs (AMD EPYC).", "r²SCAN+SOC single point with density of states (6 atoms, 144 k-points, 1,152-point k-mesh for the density of states): 11 s on 16 vCPUs (AMD EPYC).", "r²SCAN+SOC single point with band energies (6 atoms, 144 k-points, bands at 11 k-points): 18 s on 4 vCPUs (AMD EPYC).", "Together these used 13 vCPU-minutes."]}}